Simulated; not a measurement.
{"fragment": "Al(CH3)Br2", "formula": "AlCH3Br2", "face": "W(110)", "about": "Part of a network of reactions for the thermal atomic layer deposition of W on itself. The slab was cut from the crystal at rev-vdW-DF2's lattice (a = 3.172 Å), and is 6.7 Å thick, with its lowest 50% of atoms held. In rev-vdW-DF2's tests of this slab with Cl, CO and an adatom, a finer k-mesh than the energies' moved an energy of adsorption by up to 0.04 eV (2.1%), a wider cell (where the site was the same) by 0.010 eV (0.5%), and more held layers by 0.02 eV (0.8%), where the percentages are of those energies' mean size.", "method": "Plane-wave PAW DFT. rev-vdW-DF2 made the structures and vibrations, from starts that learned potentials proposed, and r²SCAN+rVV10, optB88-vdW and RPBE are single points on those structures. optB88-vdW is close kin to rev-vdW-DF2, so their agreement shows little, and RPBE has no dispersion, so it binds large fragments too weakly. A star marks what is adsorbed. Each fragment is alone in its cell on a clean face, where a film that grows is crowded and rough. Energies are electronic, with no zero-point energy unless they say so. The slab is W64, with its lowest 32 atoms held, in a cell of 1.14 nm² by 27.5 Å, with a dipole correction. Its k-mesh is 3×3 for structures and 3×3 for energies, which are extrapolated from a Gaussian smearing of 0.2 eV. Each energy had a search for lower electronic states. rev-vdW-DF2's also tested for a magnet, and the other methods have spin only where it found one. Free molecules and solids were relaxed in rev-vdW-DF2 too, in cells and meshes of their own, and each method has one cutoff for them and the slab. Atoms count as bonded within 1.22 times the sum of their covalent radii plus 0.1 Å, and hollows of different stacking aren't told apart. Wavenumbers are with the slab held still, so by the reduced mass the stretch of a bond to one of its atoms is too low, by up to about half where that atom is much the lighter.", "search": "The learned potential PET-MAD relaxed 112 starts, which were made by docking it at random sites. It then tried 64 changes to the lowest. Another learned potential relaxed 144 more starts. DFT relaxed 4 of the proposed structures.", "known_errors": ["Against 9 binding energies of H, O and small molecules on Ru, Rh and Ir, derived from measurements, the mean absolute error was 0.33 eV (29% of the mean size) in rev-vdW-DF2, 0.49 (43%) in r²SCAN+rVV10, 0.33 (29%) in optB88-vdW and 0.29 (25%) in RPBE. In rev-vdW-DF2, all of them were too strong. RPBE's error is mostly that of NH₃ and two alkanes, which it binds too weakly or not at all. In rev-vdW-DF2, 7 differences between them of over 0.2 eV (0.61 on average) were 25% off, and 100% had the right sign. So rev-vdW-DF2 missed our pass mark (0.2 eV and 25%, with differences under 50% off and 85% right in sign). Trends between faces are barely tested. No measured case had a halogen, a precursor or a large ligand, or was on Mo or a compound.", "In all 26 whole reactions that were checked against tabulated enthalpies (of metal halides, carbonyls and RuO₄), all four methods put the way from the gaseous precursor to the film too far uphill, by a mean 1.6 to 1.9 eV a molecule (47% to 57% of the mean size). Their spread doesn't show this error, and how it's shared among the steps is unknown.", "A random 75 early fragments were searched again, about three times as hard and from another seed. In rev-vdW-DF2 that found a state over 0.1 eV lower (3% of a mean formation energy) in 6 of them, by at most 0.8 eV. The larger ones among them had had about 50 to 65 starts on PET-MAD, where later ones have 112."], "first_starts_that_became_something_else_on_PET-MAD": {"Al(CH3)Br* + Br*": 55, "Al(CH3)* + 2 Br*": 47, "AlBr* + CH3* + Br*": 2}, "outcome": "No minimum was found in which it stays whole. In rev-vdW-DF2 the lowest of its starts relaxed to Al(CH3)* + 2 Br*.", "run_times": ["a search for a fragment's poses with the learned potential PET-MAD (71 atoms): 471 s on 16 vCPUs (AMD EPYC).", "relaxations with a learned potential, and not DFT (71 atoms): 23 s on one shared H100.", "rev-vdW-DF2 relaxation of a slab, 5 runs (64 to 71 atoms): 78 to 1,663 s each on 16 vCPUs (AMD EPYC, Intel Xeon).", "rev-vdW-DF2 single point on a slab, with a search for lower electronic states, 2 runs (64 atoms): 57 to 302 s each on 16 vCPUs (AMD EPYC, Intel Xeon).", "r²SCAN+rVV10 single point on a slab, with a search for lower electronic states (64 atoms): 232 s on 16 vCPUs (Intel Xeon).", "optB88-vdW single point on a slab, with a search for lower electronic states (64 atoms): 48 s on 16 vCPUs (AMD EPYC).", "RPBE single point on a slab, with a search for lower electronic states (64 atoms): 58 s on 16 vCPUs (Intel Xeon)."]}